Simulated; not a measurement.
{"defect": "a vacancy of Ga", "place": "1.8 Å into the GaN from interface 1, GaN(1-100) under SiO₂", "stack": "SiO₂ on GaN(1-100)", "series": ["the Ga vacancy in a stack of SiO₂ on GaN(1-100), by its depth at interface 1, GaN(1-100) under SiO₂"], "model": "The clean cell has 269 atoms and is 12.7 × 10.4 Å in the plane. It repeats 13 Å of GaN and 12 Å of amorphous SiO₂, with no vacuum. In the plane the GaN has r²SCAN's lattice constant (a = 3.184 Å). The film is one small, fully bonded network of about 2.2 g/cm³, which stands in for the glass. Each face has seven Ga–O and seven N–Si bonds to the film. The cell is one of 48 networks that were annealed by switching bonds under a model of springs, with four H atoms on chosen sorts of site. The learned potential PET-MAD relaxed the lowest, and r²SCAN chose among eight for a low energy, a clean gap, a small field in the channel and a usual density. The cell was aged until 47 anneals and pushes with PET-MAD proposed nothing that r²SCAN put 0.01 eV lower. r²SCAN then relaxed its atoms and its period. A real interface has many local structures, and this is only one.", "method": "Plane-wave PAW DFT in our DFT code, with waves that fade out about a cutoff of 510 eV and end at 561, the one k-point (¼, ¼, ¼) and 0.01 eV of Gaussian smearing. The meta-GGA r²SCAN and the screened hybrid HSE06 each relaxed all the atoms, at a fixed lattice. The learned potential PET-MAD, which knows no charge, relaxed 86 starts near this site and proposed 32 forms. Rough neutral single points, and then the relaxed states' orbitals, suggested which charges could be stable with the Fermi level between about -0.9 and 4.8 eV on HSE06's scale below. No charge past ±4 was tried, nor past ±2 in a cell that differs from the clean one only by an O atom or an added H. r²SCAN relaxed the likeliest forms, and some that were built by rule, with the charge +4, +3, +2, +1, 0, −1, −2 or −3. In each charge that it held, it also relaxed any new form among the lowest two that another learned potential found from those forms and 32 or more distortions. That search had two rounds, whose starts and forms are counted together, repeats included. The second had more and other distortions, and handed up to twice as many forms to r²SCAN. In the end each charge's Gaussian was moved across the layers from the defect's centre, by its fitted dipole over that charge and by 4 Å at most. The dipole was fitted again there, and that correction is the one used unless it gave a lower energy. The forms were then ranked again. HSE06 relaxed the lowest of them and further starts, with the charge +4, +3, +2, +1, 0, −1, −2 or −3. Each charge's lowest state was then solved again, in every functional, with a free spin and a search for lower electronic states. A charge counts only if it stays at the defect. Its periodic images are removed by this study's own solution of Komsa and Pasquarello's model, with a Gaussian charge and a fitted dipole between layers of calculated permittivity, lined up at the far atoms. As a check, HSE06 relaxed each state again in a cell of twice the area, without that search. A layer's band edges are calculated apart, in the same functional on a k-mesh, and lined up by the potential at its inner atoms. They are the bulk material's, and lack a thin layer's confinement, though a monolayer's are those of the lone sheet. A crystal's have r²SCAN's shift from spin–orbit coupling, which nothing else has, and a glass's lie in the tails of its bands. No energy has vibrations or temperature.", "known_errors": "Against 10 measured levels of dangling bonds at Si and SiC under SiO₂, HSE06 was 0.58 eV off on average (28% of the gap). That failed our check, as it did no better between like cases than predicting no change. On Si its +1/0 levels were on average 0.31 eV too low (28%), and its 0/−1 levels 0.13 eV too high (12%). On SiC those of a C adatom over a second-layer C, which may not be the measured centre, were 2.01 eV too high (62%). On the hollow site, which was tried afterwards, its +1/0 level was 0.43 eV too low (13%), and its 0/−1 level 0.92 eV too high (28%). Against 46 measured levels of main-group defects in bulk crystals, placed in the middle of such stacks' channels, HSE06 gave a value for 43, and was 0.13 eV off on average (7% of the gap). That missed our marks, but beat predicting no change between like cases. Against 24 measured levels of transition metals placed likewise, HSE06 was 0.18 eV off on average (13% of the gap). That passed our check. Against 9 measured levels in insulators, which are less surely assigned, HSE06 gave a value for 7, and was 0.54 eV off on average (8% of the insulator's calculated gap), mostly too low. That missed our marks, but beat predicting no change between like cases. Against 36 measured valence offsets at insulators, HSE06 was 0.73 eV off on average (36% of their size), mostly too low. That missed our marks, but beat predicting no change between like cases. HSE06's isotropic hyperfine couplings were a median of 22% from 9 measured ones. That missed our marks, but beat predicting no change between like cases. A 4×4 k-mesh moved r²SCAN's formation energies of seven defects by up to 0.03 eV (about 1%) in a stack on Si that is 12 Å wide, and a Si vacancy's by 0.18 eV (about 5%) in one of 11 Å. The search for forms had one round unless the method says two, and it can miss a lower one, above all in a glass. After one round, a harder search put some charge over 0.1 eV lower in r²SCAN in 18 of 70 random defects, by 0.55 eV on average (19% of those formation energies) and up to 1.3. After two, a third round did so in 8 of 50 others, by 0.47 eV on average (23% of those formation energies) and up to 1.0. A state with fewer than two unpaired electrons had our DFT code's light search for lower electronic states, and its standard one lowered none of 180 such states. In 139 defects, VASP's r²SCAN levels on the same structures differed by 0.02 eV on average (0.8% of the first layer's HSE06 gap).", "notes": ["In HSE06's charge +4, +3, +2 and +1 a neighbouring N has moved into the vacant site and left its own, which makes another defect. So a level between such a charge and another joins two different defects.", "At a level outside the gap of GaN, one of the two charges would in time give its carrier to those bands. It stays at the defect here, since this thin cell's gap is wider or its own atoms hold it."], "conventions": "Edges, levels and orbitals count from each functional's own valence edge of GaN, where that layer comes nearest to the defect. A formation energy has the Fermi level there, and exchanges atoms with α-Ga. A solid element has its r²SCAN structure, a dense k-mesh, and no spin unless it's Cr, Mn, Fe, Co or Ni. A hybrid's energy for a metal is a doubtful zero, as the program often warned there of an unstable state, and its search lowered Co and Ni by 0.1 to 0.3 eV an atom. Atoms keep their numbers in the clean stack. The near atoms' places count from the defect's centre, with z across the layers. Each is at its periodic image nearest that, so a bond may cross the cell's edge. An IAO charge is an atom's charge in our DFT code's intrinsic atomic orbitals. A distortion includes any shift of whole layers against each other, which so small a cell can exaggerate.", "the_site_in_the_clean_stack_in_HSE06": {"atoms": [{"atom": "Ga138", "bonds_angstrom": ["N 1.908", "N 1.933", "N 1.943", "N 1.945"], "bond_angles_degrees": [104.8, 109.2, 109.5, 109.6, 111.5, 112.0], "iao_charge": 0.85}], "distances_between_its_neighbours_angstrom": [3.07, 3.14, 3.17, 3.17, 3.19, 3.19]}, "band_edges_eV": {"HSE06": {"GaN": {"valence": 0.0, "conduction": 3.21}, "amorphous SiO₂": {"valence": -0.89, "conduction": 6.58}}, "HISS": {"GaN": {"valence": 0.0, "conduction": 4.06}, "amorphous SiO₂": {"valence": -1.15, "conduction": 7.39}}, "TASK": {"GaN": {"valence": 0.0, "conduction": 3.11}, "amorphous SiO₂": {"valence": -0.74, "conduction": 7.75}}, "r²SCAN": {"GaN": {"valence": 0.0, "conduction": 2.36}, "amorphous SiO₂": {"valence": -0.61, "conduction": 5.75}}, "G₀W₀ from HSE06, in the bulk crystal, on HSE06's scale, with no like correction to the defect's levels": {"known_error": "G₀W₀'s edges aren't shown to be better than the hybrids'. It has no vertex terms or vibrations, its gap of Si is 1.41 eV, or 26% over the 1.12 measured at room temperature, and a start from r²SCAN made seven crystals' gaps 6 to 15% narrower.", "GaN": {"valence": -0.8, "conduction": 3.11}}}, "lowest held charges as the Fermi level rises through the gap of GaN": {"HSE06": ["+3", "+1", "−1", "−2", "−3"], "HISS": ["+3", "+2", "+1", "0", "−1", "−2", "−3"], "TASK": ["+3", "+2", "0", "−1", "−2", "−3"], "r²SCAN": ["+3", "+2", "0", "−1", "−2", "−3"]}, "charge_transition_levels": [{"charges": "+4/+3", "eV": {"HSE06": -0.63, "HISS": -0.27, "TASK": -0.95}, "against GaN": {"under the valence edge": ["HSE06", "HISS", "TASK"]}, "in_HSE06": {"both_charges_can_be_the_lowest": true, "mass_weighted_distortion_angstrom_root_u": 2.2, "from the edges of GaN, eV": {"over_valence": -0.63, "under_conduction": 3.84}, "from the edges of amorphous SiO₂, eV": {"over_valence": 0.26, "under_conduction": 7.21}, "at the fixed atoms of charge +4": {"vertical_level_eV": 0.36, "relaxation_energy_eV": 1.0}, "eV in a cell of twice the area": -0.52}}, {"charges": "+3/+2", "eV": {"HSE06": 1.01, "HISS": 1.28, "TASK": 0.46, "r²SCAN": 0.41}, "against GaN": {"in the gap": ["HSE06", "HISS", "TASK", "r²SCAN"]}, "in_HSE06": {"both_charges_can_be_the_lowest": false, "mass_weighted_distortion_angstrom_root_u": 7.1, "note": "The two charges differ in their bonds, so the distortion and any relaxation energy include that rebonding, which may have a barrier.", "from the edges of GaN, eV": {"over_valence": 1.01, "under_conduction": 2.21}, "from the edges of amorphous SiO₂, eV": {"under_conduction": 5.57}, "at the fixed atoms of charge +3": {"vertical_level_eV": 2.48, "relaxation_energy_eV": 1.48}, "at the fixed atoms of charge +2": {"vertical_level_eV": -0.15, "relaxation_energy_eV": 1.15}, "eV in a cell of twice the area": 1.01}}, {"charges": "+3/+1", "eV": {"HSE06": 1.0, "HISS": 1.34, "TASK": 0.97, "r²SCAN": 0.48}, "against GaN": {"in the gap": ["HSE06", "HISS", "TASK", "r²SCAN"]}, "in_HSE06": {"both_charges_can_be_the_lowest": true, "mass_weighted_distortion_angstrom_root_u": 18.7, "note": "The two charges differ in their bonds, so the distortion and any relaxation energy include that rebonding, which may have a barrier.", "from the edges of GaN, eV": {"over_valence": 1.0, "under_conduction": 2.21}, "from the edges of amorphous SiO₂, eV": {"over_valence": 1.89, "under_conduction": 5.58}, "eV in a cell of twice the area": 0.93}}, {"charges": "+2/+1", "eV": {"HSE06": 0.99, "HISS": 1.4, "TASK": 1.49, "r²SCAN": 0.55}, "against GaN": {"in the gap": ["HSE06", "HISS", "TASK", "r²SCAN"]}, "in_HSE06": {"both_charges_can_be_the_lowest": false, "mass_weighted_distortion_angstrom_root_u": 17.7, "note": "The two charges differ in their bonds, so the distortion and any relaxation energy include that rebonding, which may have a barrier.", "from the edges of GaN, eV": {"over_valence": 0.99, "under_conduction": 2.22}, "from the edges of amorphous SiO₂, eV": {"over_valence": 1.88, "under_conduction": 5.59}, "at the fixed atoms of charge +2": {"vertical_level_eV": 3.01, "relaxation_energy_eV": 2.02}, "at the fixed atoms of charge +1": {"vertical_level_eV": -0.02, "relaxation_energy_eV": 1.01}, "eV in a cell of twice the area": 0.85}}, {"charges": "+1/0", "eV": {"HSE06": 1.73, "HISS": 1.65, "TASK": -0.1, "r²SCAN": 0.55}, "against GaN": {"in the gap": ["HSE06", "HISS", "r²SCAN"], "under the valence edge": ["TASK"]}, "in_HSE06": {"both_charges_can_be_the_lowest": false, "mass_weighted_distortion_angstrom_root_u": 11.7, "note": "The two charges differ in their bonds, so the distortion and any relaxation energy include that rebonding, which may have a barrier.", "from the edges of GaN, eV": {"over_valence": 1.73, "under_conduction": 1.48}, "from the edges of amorphous SiO₂, eV": {"over_valence": 2.62, "under_conduction": 4.85}, "at the fixed atoms of charge 0": {"vertical_level_eV": -0.19, "relaxation_energy_eV": 1.92}, "eV in a cell of twice the area": 1.8}}, {"charges": "+1/−1", "eV": {"HSE06": 1.57, "HISS": 1.74, "TASK": 0.4, "r²SCAN": 0.75}, "against GaN": {"in the gap": ["HSE06", "HISS", "TASK", "r²SCAN"]}, "in_HSE06": {"both_charges_can_be_the_lowest": true, "mass_weighted_distortion_angstrom_root_u": 11.7, "note": "The two charges differ in their bonds, so the distortion and any relaxation energy include that rebonding, which may have a barrier.", "from the edges of GaN, eV": {"over_valence": 1.57, "under_conduction": 1.64}, "from the edges of amorphous SiO₂, eV": {"over_valence": 2.46, "under_conduction": 5.01}, "eV in a cell of twice the area": 1.59}}, {"charges": "0/−1", "eV": {"HSE06": 1.41, "HISS": 1.82, "TASK": 0.89, "r²SCAN": 0.95}, "against GaN": {"in the gap": ["HSE06", "HISS", "TASK", "r²SCAN"]}, "in_HSE06": {"both_charges_can_be_the_lowest": false, "mass_weighted_distortion_angstrom_root_u": 1.8, "from the edges of GaN, eV": {"over_valence": 1.41, "under_conduction": 1.8}, "from the edges of amorphous SiO₂, eV": {"over_valence": 2.31, "under_conduction": 5.17}, "at the fixed atoms of charge 0": {"vertical_level_eV": 2.05, "relaxation_energy_eV": 0.64}, "at the fixed atoms of charge −1": {"vertical_level_eV": 0.76, "relaxation_energy_eV": 0.65}, "eV in a cell of twice the area": 1.38}}, {"charges": "−1/−2", "eV": {"HSE06": 1.99, "HISS": 2.49, "TASK": 1.44, "r²SCAN": 1.51}, "against GaN": {"in the gap": ["HSE06", "HISS", "TASK", "r²SCAN"]}, "in_HSE06": {"both_charges_can_be_the_lowest": true, "mass_weighted_distortion_angstrom_root_u": 1.8, "from the edges of GaN, eV": {"over_valence": 1.99, "under_conduction": 1.22}, "from the edges of amorphous SiO₂, eV": {"over_valence": 2.88, "under_conduction": 4.59}, "at the fixed atoms of charge −1": {"vertical_level_eV": 2.63, "relaxation_energy_eV": 0.64}, "at the fixed atoms of charge −2": {"vertical_level_eV": 1.41, "relaxation_energy_eV": 0.58}, "eV in a cell of twice the area": 2.04}}, {"charges": "−2/−3", "eV": {"HSE06": 2.7, "HISS": 3.22, "TASK": 2.19, "r²SCAN": 2.17}, "against GaN": {"in the gap": ["HSE06", "HISS", "TASK", "r²SCAN"]}, "in_HSE06": {"both_charges_can_be_the_lowest": true, "from the edges of GaN, eV": {"over_valence": 2.7, "under_conduction": 0.51}, "from the edges of amorphous SiO₂, eV": {"over_valence": 3.59, "under_conduction": 3.88}, "at the fixed atoms of charge −2": {"vertical_level_eV": 3.5, "relaxation_energy_eV": 0.8}, "at the fixed atoms of charge −3": {"vertical_level_eV": 1.99, "relaxation_energy_eV": 0.71}, "eV in a cell of twice the area": 2.54}}], "U = E(q+1) + E(q−1) − 2E(q), in eV, by q": {"+3": {"HSE06": 1.64, "HISS": 1.55, "TASK": 1.41}, "+2": {"HSE06": -0.02, "HISS": 0.12, "TASK": 1.04, "r²SCAN": 0.14}, "+1": {"HSE06": 0.74, "HISS": 0.25, "TASK": -1.59, "r²SCAN": 0.0}, "0": {"HSE06": -0.32, "HISS": 0.17, "TASK": 0.99, "r²SCAN": 0.4}, "−1": {"HSE06": 0.58, "HISS": 0.67, "TASK": 0.55, "r²SCAN": 0.55}, "−2": {"HSE06": 0.71, "HISS": 0.74, "TASK": 0.75, "r²SCAN": 0.66}}, "charge_states": [{"charge": "+4", "formation_energy_eV": {"HSE06": 4.61, "HISS": 3.78}, "in_HSE06": {"net_spin_moment_mu_B": 1, "atoms": [{"atom": "N127", "bonds_angstrom": {"N156": 1.382, "Ga111": 2.071, "Ga106": 2.091, "Ga125": 2.1}, "bond_angles_degrees": [96.6, 103.7, 103.9, 106.7, 120.0, 123.2], "iao_charge": -0.51, "iao_charge_in_the_clean_stack": -0.86}, {"atom": "N156", "bonds_angstrom": {"N140": 1.259, "N127": 1.382}, "bond_angles_degrees": [119.9], "iao_charge": 0.07, "iao_charge_in_the_clean_stack": -0.94}, {"atom": "N160", "bonds_angstrom": {"Si189": 1.771, "Ga143": 1.97, "Ga159": 1.979}, "bond_angles_degrees": [112.0, 114.6, 118.9], "iao_charge": -0.66, "iao_charge_in_the_clean_stack": -0.94}, {"atom": "N140", "bonds_angstrom": {"N156": 1.259, "Ga121": 1.991, "Ga150": 2.044}, "bond_angles_degrees": [107.7, 116.1, 122.4], "iao_charge": -0.36, "iao_charge_in_the_clean_stack": -0.88}, {"atom": "Ga137", "bonds_angstrom": {"N120": 1.868, "N139": 1.872, "N155": 1.957}, "bond_angles_degrees": [112.4, 117.4, 123.6], "iao_charge": 0.92, "iao_charge_in_the_clean_stack": 0.86}, {"atom": "Ga157", "bonds_angstrom": {"O239": 1.748, "N144": 1.863, "N158": 1.873}, "bond_angles_degrees": [117.9, 119.8, 122.1], "iao_charge": 1.08, "iao_charge_in_the_clean_stack": 0.97}, {"atom": "Ga154", "bonds_angstrom": {"O232": 1.775, "N135": 1.912, "N136": 1.919, "O221": 2.141}, "bond_angles_degrees": [89.9, 106.2, 109.6, 110.2, 111.3, 127.4], "iao_charge": 1.02, "iao_charge_in_the_clean_stack": 0.96}, {"atom": "Si182", "bonds_angstrom": {"O219": 1.548, "O252": 1.604, "O222": 1.707, "O221": 1.71}, "bond_angles_degrees": [85.9, 100.4, 108.0, 114.3, 114.4, 130.9], "iao_charge": 1.83, "iao_charge_in_the_clean_stack": 1.72}], "distances_across_the_defect_angstrom": {"N156–N140": 1.26, "N127–N156": 1.38, "N127–N140": 2.29, "N156–N160": 2.82, "N127–N160": 3.28, "N160–N140": 3.3}, "new_bonds_angstrom": {"N127–N156": 1.38, "N140–N156": 1.26, "Ga154–O221": 2.14, "Si182–O222": 1.71}, "broken_bonds_angstrom": {"Ga137–N156": 3.04, "N140–Ga157": 3.14, "Ga154–N156": 3.7, "N156–Si182": 3.69}, "largest_move_of_a_host_atom_angstrom": {"within 5 Å": 1.95, "beyond": 1.3}, "hirshfeld_spins": {"N160": 0.74}, "hyperfine_couplings_MHz": [{"atom": "N160", "isotope": "N-14", "isotropic": 35.0, "principal_values": [-5.0, -4.2, 114.3]}, {"atom": "Ga143", "isotope": "Ga-69", "isotropic": -80.5, "principal_values": [-83.2, -81.2, -77.1]}, {"atom": "Ga159", "isotope": "Ga-69", "isotropic": -75.5, "principal_values": [-80.7, -76.0, -69.7]}, {"atom": "O208", "isotope": "O-17", "isotropic": -9.7, "principal_values": [-41.3, 5.9, 6.1]}], "localised_orbitals": [{"eV": 0.19, "spin": "down", "filling": 0.0, "share_on_the_near_atoms": 0.83, "largest_shares": {"N160": 0.66}}, {"eV": 1.62, "spin": "up", "filling": 0.0, "share_on_the_near_atoms": 0.77, "largest_shares": {"N156": 0.33, "N140": 0.25, "N127": 0.08}}, {"eV": 1.68, "spin": "down", "filling": 0.0, "share_on_the_near_atoms": 0.77, "largest_shares": {"N156": 0.32, "N140": 0.23, "N127": 0.07}}], "included_correction_for_periodic_images_eV": 1.91, "near_atoms_angstrom": {"N156": [-0.53, 0.26, -0.4], "N140": [-0.39, 1.51, -0.32], "N127": [-0.13, -0.41, -1.54], "N160": [1.58, -0.62, 1.26], "Ga125": [-0.12, -2.51, -1.58], "Ga111": [1.56, 0.11, -2.63], "Si189": [1.32, 0.26, 2.78], "Ga143": [3.08, 0.05, 0.17], "Ga150": [-1.71, 2.49, 0.88], "N136": [-0.12, -3.16, 0.3], "Ga106": [-1.78, 0.09, -2.71], "Ga159": [1.5, -2.59, 1.27], "Ga121": [-0.07, 2.64, -1.93], "O219": [-1.58, 1.57, 2.39], "O239": [1.13, 1.83, 2.55], "O221": [-2.29, -1.07, 2.34], "Si182": [-1.53, 0.22, 3.15], "Ga137": [-3.53, 0.11, 0.02], "Ga154": [-1.76, -2.82, 1.22], "O252": [-0.05, -0.25, 3.55], "Ga157": [1.94, 2.81, 1.34], "N144": [3.13, 2.01, 0.15], "N120": [-3.3, -0.62, -1.68], "N139": [-3.34, 1.97, 0.04], "N135": [-3.25, -3.2, 0.09], "N155": [-4.69, -0.69, 1.39], "N158": [1.54, 4.62, 1.1], "O232": [-1.88, -3.8, 2.7], "O222": [-2.95, 0.33, 4.08]}}, "change of HSE06's formation energy in a cell of twice the area, eV": -0.05}, {"charge": "+3", "formation_energy_eV": {"HSE06": 3.97, "HISS": 3.51, "r²SCAN": 5.81}, "in_HSE06": {"net_spin_moment_mu_B": 0, "atoms": [{"atom": "N127", "bonds_angstrom": {"N156": 1.396, "Ga106": 2.054, "Ga111": 2.061, "Ga125": 2.096}, "bond_angles_degrees": [94.9, 103.5, 105.0, 108.0, 119.5, 123.6], "iao_charge": -0.51, "iao_charge_in_the_clean_stack": -0.86}, {"atom": "N156", "bonds_angstrom": {"N140": 1.254, "N127": 1.396}, "bond_angles_degrees": [119.5], "iao_charge": 0.09, "iao_charge_in_the_clean_stack": -0.94}, {"atom": "N160", "bonds_angstrom": {"Si189": 1.699, "Ga143": 1.884, "Ga159": 1.887}, "bond_angles_degrees": [109.9, 110.4, 115.5], "iao_charge": -1.03, "iao_charge_in_the_clean_stack": -0.94}, {"atom": "N140", "bonds_angstrom": {"N156": 1.254, "Ga121": 1.982, "Ga150": 2.026}, "bond_angles_degrees": [108.7, 115.1, 122.3], "iao_charge": -0.36, "iao_charge_in_the_clean_stack": -0.88}, {"atom": "Ga137", "bonds_angstrom": {"N139": 1.874, "N120": 1.874, "N155": 1.95}, "bond_angles_degrees": [112.0, 117.3, 123.4], "iao_charge": 0.92, "iao_charge_in_the_clean_stack": 0.86}, {"atom": "Ga157", "bonds_angstrom": {"O239": 1.736, "N144": 1.866, "N158": 1.877}, "bond_angles_degrees": [117.6, 119.4, 122.9], "iao_charge": 1.06, "iao_charge_in_the_clean_stack": 0.97}, {"atom": "Ga154", "bonds_angstrom": {"O232": 1.78, "N136": 1.911, "N135": 1.923, "O221": 2.116}, "bond_angles_degrees": [89.4, 106.6, 108.4, 110.0, 111.8, 127.9], "iao_charge": 1.02, "iao_charge_in_the_clean_stack": 0.96}, {"atom": "Si182", "bonds_angstrom": {"O219": 1.551, "O252": 1.59, "O221": 1.714, "O222": 1.73}, "bond_angles_degrees": [85.0, 97.9, 108.5, 113.2, 117.6, 130.4], "iao_charge": 1.82, "iao_charge_in_the_clean_stack": 1.72}], "distances_across_the_defect_angstrom": {"N156–N140": 1.25, "N127–N156": 1.4, "N127–N140": 2.29, "N156–N160": 2.77, "N127–N160": 3.2, "N160–N140": 3.22}, "new_bonds_angstrom": {"N127–N156": 1.4, "N140–N156": 1.25, "Ga154–O221": 2.12, "Si182–O222": 1.73}, "broken_bonds_angstrom": {"Ga137–N156": 2.95, "N140–Ga157": 3.14, "Ga154–N156": 3.69, "N156–Si182": 3.66}, "largest_move_of_a_host_atom_angstrom": {"within 5 Å": 1.94, "beyond": 1.36}, "localised_orbitals": [{"eV": -1.01, "spin": "both", "filling": 1.0, "share_on_the_near_atoms": 0.53, "largest_shares": {"N160": 0.36}}, {"eV": 2.16, "spin": "both", "filling": 0.0, "share_on_the_near_atoms": 0.77, "largest_shares": {"N156": 0.33, "N140": 0.25, "N127": 0.07}}], "included_correction_for_periodic_images_eV": 1.03, "near_atoms_angstrom": {"N156": [-0.6, 0.27, -0.43], "N140": [-0.42, 1.51, -0.34], "N127": [-0.16, -0.41, -1.56], "N160": [1.48, -0.6, 1.17], "Ga125": [-0.12, -2.5, -1.56], "Ga143": [2.98, 0.01, 0.21], "Si189": [1.37, 0.2, 2.67], "Ga111": [1.54, 0.11, -2.61], "Ga150": [-1.72, 2.48, 0.88], "Ga159": [1.51, -2.49, 1.27], "N136": [-0.11, -3.18, 0.29], "Ga106": [-1.79, 0.09, -2.71], "O219": [-1.62, 1.55, 2.38], "Ga121": [-0.08, 2.64, -1.93], "O239": [1.12, 1.81, 2.51], "O221": [-2.26, -1.1, 2.35], "Si182": [-1.47, 0.2, 3.13], "Ga137": [-3.52, 0.1, 0.03], "Ga154": [-1.74, -2.82, 1.22], "O252": [0.0, -0.26, 3.53], "Ga157": [1.91, 2.79, 1.32], "N144": [3.13, 2.0, 0.15], "N120": [-3.32, -0.62, -1.69], "N139": [-3.35, 1.97, 0.03], "N135": [-3.25, -3.2, 0.09], "N155": [-4.65, -0.7, 1.4], "N158": [1.54, 4.61, 1.09], "O222": [-2.91, 0.3, 4.09], "O232": [-1.89, -3.8, 2.7]}}, "change of HSE06's formation energy in a cell of twice the area, eV": 0.06, "higher_forms_without_the_electronic_search": {"r²SCAN": [{"eV_higher": 0.21, "net_spin_moment_mu_B": 0, "new_bonds_angstrom": {"N127–N156": 1.17, "Ga154–O221": 2.15, "Si182–O222": 1.73}, "broken_bonds_angstrom": {"Ga125–N127": 2.39, "Ga137–N156": 3.28, "Ga154–N156": 3.42, "N156–Si182": 3.64}}, {"eV_higher": 0.36, "net_spin_moment_mu_B": 0, "new_bonds_angstrom": {"N127–N156": 1.52, "N140–N156": 1.57, "Ga154–O221": 2.17, "N156–N160": 1.56, "Si182–O222": 1.71}, "broken_bonds_angstrom": {"Ga137–N156": 3.52, "Ga154–N156": 3.65, "N156–Si182": 3.48}}, {"eV_higher": 1.25, "net_spin_moment_mu_B": 0, "new_bonds_angstrom": {"N127–N140": 1.61, "N127–N156": 1.52, "N127–N160": 1.53}, "broken_bonds_angstrom": {"Ga106–N127": 3.54, "Ga111–N127": 3.49, "Ga125–N127": 3.58}}, {"eV_higher": 1.55, "net_spin_moment_mu_B": 0, "new_bonds_angstrom": {"N127–N156": 1.35, "Ga137–O219": 2.0, "N140–N156": 1.38, "Ga154–Si182": 2.31, "N156–N160": 1.34}, "broken_bonds_angstrom": {"Ga137–N156": 3.78, "Ga154–N156": 3.92, "N156–Si182": 3.44, "Ga159–N160": 2.68}}, {"eV_higher": 2.2, "net_spin_moment_mu_B": 0, "new_bonds_angstrom": {"N156–N160": 1.24}, "broken_bonds_angstrom": {"Ga137–N156": 3.52, "Ga143–N160": 3.39}}]}}, {"charge": "+2", "formation_energy_eV": {"HSE06": 4.98, "HISS": 4.79, "r²SCAN": 6.22}, "in_HSE06": {"net_spin_moment_mu_B": 1, "atoms": [{"atom": "N127", "bonds_angstrom": {"N156": 1.43, "Ga106": 2.005, "Ga111": 2.03, "Ga125": 2.127}, "bond_angles_degrees": [97.5, 101.5, 103.3, 108.7, 119.6, 124.1], "iao_charge": -0.52, "iao_charge_in_the_clean_stack": -0.86}, {"atom": "N156", "bonds_angstrom": {"N140": 1.427, "N127": 1.43}, "bond_angles_degrees": [118.0], "iao_charge": -0.05, "iao_charge_in_the_clean_stack": -0.94}, {"atom": "N160", "bonds_angstrom": {"Si189": 1.707, "Ga159": 1.883, "Ga143": 1.884}, "bond_angles_degrees": [110.1, 111.3, 116.0], "iao_charge": -1.03, "iao_charge_in_the_clean_stack": -0.94}, {"atom": "N140", "bonds_angstrom": {"N156": 1.427, "Ga121": 1.946, "Ga150": 1.993, "Ga157": 2.084}, "bond_angles_degrees": [100.9, 104.0, 104.1, 106.9, 112.9, 126.2], "iao_charge": -0.54, "iao_charge_in_the_clean_stack": -0.88}, {"atom": "Ga137", "bonds_angstrom": {"N139": 1.873, "N120": 1.876, "N155": 1.971}, "bond_angles_degrees": [112.5, 116.0, 121.1], "iao_charge": 0.91, "iao_charge_in_the_clean_stack": 0.86}, {"atom": "Ga154", "bonds_angstrom": {"O232": 1.782, "N136": 1.905, "N135": 1.927, "O221": 2.123}, "bond_angles_degrees": [89.1, 107.0, 108.2, 110.4, 113.0, 126.6], "iao_charge": 1.02, "iao_charge_in_the_clean_stack": 0.96}, {"atom": "Si182", "bonds_angstrom": {"O219": 1.551, "O252": 1.588, "O221": 1.718, "O222": 1.746}, "bond_angles_degrees": [84.4, 97.8, 108.3, 113.8, 119.1, 128.7], "iao_charge": 1.82, "iao_charge_in_the_clean_stack": 1.72}], "distances_across_the_defect_angstrom": {"N156–N140": 1.43, "N127–N156": 1.43, "N127–N140": 2.45, "N156–N160": 2.78, "N127–N160": 3.21, "N160–N140": 3.22}, "new_bonds_angstrom": {"N127–N156": 1.43, "N140–N156": 1.43, "Ga154–O221": 2.12, "Si182–O222": 1.75}, "broken_bonds_angstrom": {"Ga137–N156": 2.9, "Ga154–N156": 3.72, "N156–Si182": 3.56}, "largest_move_of_a_host_atom_angstrom": {"within 5 Å": 1.94, "beyond": 0.87}, "hirshfeld_spins": {"N156": 0.58, "N127": 0.1}, "hyperfine_couplings_MHz": [{"atom": "Ga157", "isotope": "Ga-69", "isotropic": 161.3, "principal_values": [148.8, 149.2, 186.1]}, {"atom": "Ga106", "isotope": "Ga-69", "isotropic": 148.4, "principal_values": [137.6, 139.6, 168.0]}, {"atom": "N156", "isotope": "N-14", "isotropic": 52.8, "principal_values": [14.3, 14.7, 129.2]}, {"atom": "N127", "isotope": "N-14", "isotropic": 0.7, "principal_values": [-4.6, -3.8, 10.4]}], "localised_orbitals": [{"eV": -0.47, "spin": "down", "filling": 1.0, "share_on_the_near_atoms": 0.5, "largest_shares": {"N160": 0.38}}, {"eV": 0.07, "spin": "up", "filling": 1.0, "share_on_the_near_atoms": 0.82, "largest_shares": {"N156": 0.33, "N127": 0.12, "N140": 0.12, "N160": 0.11}}, {"eV": 2.79, "spin": "down", "filling": 0.0, "share_on_the_near_atoms": 0.76, "largest_shares": {"N156": 0.44, "N127": 0.08, "N140": 0.07}}], "included_correction_for_periodic_images_eV": 0.48, "near_atoms_angstrom": {"N156": [-0.57, 0.35, -0.35], "N127": [-0.16, -0.34, -1.53], "N140": [-0.19, 1.71, -0.2], "N160": [1.53, -0.63, 1.19], "Ga125": [-0.12, -2.47, -1.54], "Ga157": [1.46, 2.43, 0.86], "Ga111": [1.52, 0.1, -2.57], "Ga143": [3.02, -0.04, 0.19], "Si189": [1.43, 0.19, 2.68], "Ga150": [-1.69, 2.52, 0.84], "N136": [-0.12, -3.17, 0.29], "Ga106": [-1.75, 0.1, -2.66], "Ga159": [1.51, -2.51, 1.28], "O219": [-1.58, 1.6, 2.37], "Ga121": [-0.11, 2.66, -1.9], "O221": [-2.22, -1.06, 2.32], "Si182": [-1.42, 0.24, 3.1], "Ga137": [-3.44, 0.12, 0.03], "Ga154": [-1.75, -2.82, 1.22], "O252": [0.03, -0.24, 3.53], "N120": [-3.31, -0.61, -1.69], "N139": [-3.34, 1.99, 0.03], "N135": [-3.26, -3.2, 0.09], "N155": [-4.62, -0.69, 1.39], "O222": [-2.87, 0.33, 4.07], "O232": [-1.91, -3.77, 2.72]}}, "change of HSE06's formation energy in a cell of twice the area, eV": 0.07, "higher_forms_without_the_electronic_search": {"r²SCAN": [{"eV_higher": 0.4, "net_spin_moment_mu_B": 1, "new_bonds_angstrom": {"Ga121–Ga157": 2.69, "N127–N140": 1.41, "N140–N156": 1.42, "N140–N160": 1.45}, "broken_bonds_angstrom": {"Ga121–N140": 3.41, "N140–Ga150": 3.57, "N140–Ga157": 3.37}}, {"eV_higher": 0.47, "net_spin_moment_mu_B": 1, "new_bonds_angstrom": {"N127–N156": 1.44, "N156–N160": 1.48, "Si182–O222": 1.72}, "broken_bonds_angstrom": {"Ga137–N156": 3.48, "Ga154–N156": 3.17, "N156–Si182": 3.51}}, {"eV_higher": 0.59, "net_spin_moment_mu_B": 1, "new_bonds_angstrom": {"N140–N156": 1.54, "Ga154–O221": 2.14, "N156–N160": 1.56}, "broken_bonds_angstrom": {"Ga137–N156": 3.56, "Ga154–N156": 3.6}}, {"eV_higher": 0.8, "net_spin_moment_mu_B": 1, "new_bonds_angstrom": {"N140–N156": 1.46, "Ga154–O221": 2.24, "N156–N160": 1.49, "Si182–O222": 1.74}, "broken_bonds_angstrom": {"Ga137–N156": 3.51, "Ga154–N156": 3.66, "N156–Si182": 2.96}}, {"eV_higher": 0.88, "net_spin_moment_mu_B": 1, "new_bonds_angstrom": {"N127–N156": 1.41, "Ga137–O219": 1.98, "N140–N156": 1.43, "Ga154–Si182": 2.31, "N156–N160": 1.42}, "broken_bonds_angstrom": {"Ga137–N156": 3.72, "Ga154–N156": 3.82, "N156–Si182": 3.36, "Ga159–N160": 2.45}}, {"eV_higher": 1.16, "net_spin_moment_mu_B": 1, "new_bonds_angstrom": {"N127–N140": 1.59, "N127–N156": 1.52, "N127–N160": 1.52}, "broken_bonds_angstrom": {"Ga106–N127": 3.39, "Ga111–N127": 3.34, "Ga125–N127": 3.42}}, {"eV_higher": 1.34, "net_spin_moment_mu_B": 1, "new_bonds_angstrom": {"N156–N160": 1.24}, "broken_bonds_angstrom": {"Ga137–N156": 3.51, "Ga143–N160": 3.39}}]}}, {"charge": "+1", "formation_energy_eV": {"HSE06": 5.97, "HISS": 6.2, "r²SCAN": 6.77}, "in_HSE06": {"net_spin_moment_mu_B": 0, "atoms": [{"atom": "N127", "bonds_angstrom": {"N140": 1.476, "Ga125": 1.991, "Ga111": 2.067, "Ga106": 2.072}, "bond_angles_degrees": [100.0, 105.7, 105.8, 114.0, 114.7, 115.1], "iao_charge": -0.54, "iao_charge_in_the_clean_stack": -0.86}, {"atom": "N156", "bonds_angstrom": {"N140": 1.489, "Si182": 1.802, "Ga154": 2.039, "Ga137": 2.169}, "bond_angles_degrees": [94.9, 100.9, 102.8, 113.8, 119.1, 121.2], "iao_charge": -0.62, "iao_charge_in_the_clean_stack": -0.94}, {"atom": "N160", "bonds_angstrom": {"N140": 1.512, "Si189": 1.83, "Ga159": 2.061, "Ga143": 2.103}, "bond_angles_degrees": [97.3, 102.7, 106.0, 111.3, 117.8, 119.1], "iao_charge": -0.63, "iao_charge_in_the_clean_stack": -0.94}, {"atom": "N140", "bonds_angstrom": {"N127": 1.476, "N156": 1.489, "N160": 1.512}, "bond_angles_degrees": [109.3, 112.5, 113.7], "iao_charge": 0.02, "iao_charge_in_the_clean_stack": -0.88}, {"atom": "Ga121", "bonds_angstrom": {"N108": 1.956, "N123": 1.967, "N112": 1.977, "Ga157": 2.68}, "bond_angles_degrees": [90.5, 93.5, 104.7, 108.1, 108.6, 147.5], "iao_charge": 0.57, "iao_charge_in_the_clean_stack": 0.85}, {"atom": "Ga150", "bonds_angstrom": {"O219": 1.802, "N152": 1.922, "N139": 1.924}, "bond_angles_degrees": [99.0, 110.4, 122.2], "iao_charge": 0.87, "iao_charge_in_the_clean_stack": 0.97}, {"atom": "Ga157", "bonds_angstrom": {"O239": 1.793, "N158": 1.935, "N144": 1.951, "Ga121": 2.68}, "bond_angles_degrees": [99.1, 101.3, 104.8, 108.1, 109.5, 132.3], "iao_charge": 0.76, "iao_charge_in_the_clean_stack": 0.97}], "distances_across_the_defect_angstrom": {"N127–N140": 1.48, "N156–N140": 1.49, "N160–N140": 1.51, "N156–N160": 2.45, "N127–N156": 2.47, "N127–N160": 2.5}, "new_bonds_angstrom": {"Ga121–Ga157": 2.68, "N127–N140": 1.48, "N140–N156": 1.49, "N140–N160": 1.51}, "broken_bonds_angstrom": {"Ga121–N140": 3.27, "N140–Ga150": 3.4, "N140–Ga157": 3.24}, "largest_move_of_a_host_atom_angstrom": {"within 5 Å": 2.2, "beyond": 0.25}, "localised_orbitals": [{"eV": 0.28, "spin": "both", "filling": 1.0, "share_on_the_near_atoms": 0.63, "largest_shares": {"N140": 0.19, "Ga121": 0.08, "Ga157": 0.08, "N127": 0.06}}], "included_correction_for_periodic_images_eV": 0.12, "near_atoms_angstrom": {"N140": [-0.01, -0.26, -0.01], "N127": [-0.01, -0.71, -1.41], "N160": [1.23, -0.65, 0.76], "N156": [-1.22, -0.71, 0.74], "Si189": [1.29, 0.18, 2.39], "Si182": [-1.33, -0.06, 2.41], "Ga106": [-1.6, -0.01, -2.53], "Ga111": [1.57, -0.01, -2.55], "Ga157": [1.4, 2.57, 0.69], "Ga121": [-0.03, 2.6, -1.58], "O239": [1.14, 1.75, 2.26], "Ga143": [3.11, -0.03, 0.07], "Ga125": [-0.01, -2.69, -1.65], "Ga137": [-3.17, 0.01, 0.12], "Ga150": [-1.64, 2.58, 0.91], "O252": [0.03, -0.42, 3.2], "O219": [-1.64, 1.49, 2.35], "Ga159": [1.53, -2.66, 1.14], "Ga154": [-1.61, -2.7, 1.0], "N112": [1.53, 1.93, -2.59], "N108": [-1.58, 1.93, -2.56], "N144": [3.11, 1.9, 0.05], "N139": [-3.23, 1.93, 0.05], "N158": [1.56, 4.48, 0.97], "N123": [-0.04, 4.57, -1.69], "N152": [-1.7, 4.49, 1.08]}}, "change of HSE06's formation energy in a cell of twice the area, eV": -0.07, "higher_forms_without_the_electronic_search": {"r²SCAN": [{"eV_higher": 0.63, "net_spin_moment_mu_B": 2}, {"eV_higher": 0.69, "net_spin_moment_mu_B": 4}, {"eV_higher": 0.9, "net_spin_moment_mu_B": 0, "new_bonds_angstrom": {"N127–N156": 1.55, "N140–N156": 1.53, "Ga154–O221": 2.12, "Si182–O222": 1.75}, "broken_bonds_angstrom": {"Ga154–N156": 3.51, "N156–Si182": 3.37}}, {"eV_higher": 1.03, "net_spin_moment_mu_B": 0, "new_bonds_angstrom": {"N140–N156": 1.27, "Ga154–O221": 2.27}, "broken_bonds_angstrom": {"Ga137–N156": 2.79, "N140–Ga150": 2.53, "Ga154–N156": 3.76}}, {"eV_higher": 1.1, "net_spin_moment_mu_B": 0, "new_bonds_angstrom": {"N156–N160": 1.24}, "broken_bonds_angstrom": {"Ga137–N156": 3.49, "Ga143–N160": 3.37}}, {"eV_higher": 2.09, "net_spin_moment_mu_B": 0}]}}, {"charge": "0", "formation_energy_eV": {"HSE06": 7.7, "HISS": 7.85, "r²SCAN": 7.32}, "in_HSE06": {"net_spin_moment_mu_B": 3, "atoms": [{"atom": "N127", "bonds_angstrom": {"Ga106": 1.93, "Ga111": 1.93, "Ga125": 1.939}, "bond_angles_degrees": [115.1, 115.3, 117.0], "iao_charge": -0.59, "iao_charge_in_the_clean_stack": -0.86}, {"atom": "N156", "bonds_angstrom": {"Si182": 1.725, "Ga154": 1.904, "Ga137": 1.908}, "bond_angles_degrees": [106.6, 109.4, 109.7], "iao_charge": -0.95, "iao_charge_in_the_clean_stack": -0.94}, {"atom": "N160", "bonds_angstrom": {"Si189": 1.776, "Ga143": 1.935, "Ga159": 1.965}, "bond_angles_degrees": [113.5, 115.0, 115.6], "iao_charge": -0.68, "iao_charge_in_the_clean_stack": -0.94}, {"atom": "N140", "bonds_angstrom": {"Ga121": 1.895, "Ga157": 1.928, "Ga150": 1.94}, "bond_angles_degrees": [115.9, 116.6, 119.4], "iao_charge": -0.61, "iao_charge_in_the_clean_stack": -0.88}], "distances_across_the_defect_angstrom": {"N156–N160": 3.21, "N127–N156": 3.23, "N156–N140": 3.42, "N127–N160": 3.48, "N160–N140": 3.57, "N127–N140": 3.58}, "largest_move_of_a_host_atom_angstrom": {"within 5 Å": 0.3, "beyond": 0.05}, "hirshfeld_spins": {"N140": 0.74, "N127": 0.73, "N160": 0.7, "N156": 0.18}, "hyperfine_couplings_MHz": [{"atom": "N127", "isotope": "N-14", "isotropic": 12.7, "principal_values": [0.0, 0.0, 38.0]}, {"atom": "N160", "isotope": "N-14", "isotropic": 12.6, "principal_values": [-0.2, 0.1, 37.8]}, {"atom": "N140", "isotope": "N-14", "isotropic": 11.4, "principal_values": [-1.6, -1.6, 37.4]}, {"atom": "N156", "isotope": "N-14", "isotropic": 10.4, "principal_values": [7.1, 7.1, 17.1]}], "localised_orbitals": [{"eV": -0.33, "spin": "up", "filling": 1.0, "share_on_the_near_atoms": 0.4, "largest_shares": {"N156": 0.32, "O221": 0.05, "N135": 0.05}}, {"eV": 0.08, "spin": "down", "filling": 1.0, "share_on_the_near_atoms": 0.71, "largest_shares": {"N156": 0.48, "O221": 0.09}}, {"eV": 1.76, "spin": "down", "filling": 0.0, "share_on_the_near_atoms": 0.81, "largest_shares": {"N160": 0.28, "N127": 0.17, "N156": 0.16, "N140": 0.12}}, {"eV": 2.19, "spin": "down", "filling": 0.0, "share_on_the_near_atoms": 0.83, "largest_shares": {"N160": 0.37, "N127": 0.29, "N140": 0.07}}, {"eV": 2.27, "spin": "down", "filling": 0.0, "share_on_the_near_atoms": 0.82, "largest_shares": {"N140": 0.5, "N127": 0.22}}], "included_correction_for_periodic_images_eV": 0.0, "near_atoms_angstrom": {"N156": [-1.52, -0.72, 0.91], "N127": [-0.01, -0.74, -1.94], "N160": [1.69, -0.7, 1.09], "N140": [-0.05, 2.24, 0.04], "Si182": [-1.38, -0.09, 2.51], "Si189": [1.41, 0.15, 2.62], "Ga111": [1.63, 0.0, -2.64], "Ga106": [-1.67, -0.01, -2.62], "Ga137": [-3.13, -0.02, 0.18], "Ga125": [-0.01, -2.66, -1.68], "Ga121": [-0.04, 2.58, -1.82], "Ga157": [1.6, 2.57, 0.97], "Ga150": [-1.69, 2.52, 1.05], "Ga143": [3.21, -0.02, 0.1], "Ga154": [-1.62, -2.62, 0.99], "O252": [0.04, -0.45, 3.23], "Ga159": [1.56, -2.65, 1.17]}}, "change of HSE06's formation energy in a cell of twice the area, eV": 0.0, "higher_forms_without_the_electronic_search": {"HSE06": [{"eV_higher": 0.03, "net_spin_moment_mu_B": 1}], "r²SCAN": [{"eV_higher": 0.08, "net_spin_moment_mu_B": 1}, {"eV_higher": 2.06, "net_spin_moment_mu_B": 1, "new_bonds_angstrom": {"Ga121–Ga150": 2.79, "Ga121–Ga157": 2.48, "N127–N140": 1.49, "N140–N156": 1.52, "N140–N160": 1.55}, "broken_bonds_angstrom": {"Ga121–N140": 3.17, "N140–Ga150": 3.33, "N140–Ga157": 3.21}}]}}, {"charge": "−1", "formation_energy_eV": {"HSE06": 9.11, "HISS": 9.67, "r²SCAN": 8.28}, "in_HSE06": {"net_spin_moment_mu_B": 2, "atoms": [{"atom": "N127", "bonds_angstrom": {"Ga106": 1.923, "Ga111": 1.924, "Ga125": 1.937}, "bond_angles_degrees": [115.5, 115.9, 118.5], "iao_charge": -0.57, "iao_charge_in_the_clean_stack": -0.86}, {"atom": "N156", "bonds_angstrom": {"Si182": 1.715, "Ga137": 1.87, "Ga154": 1.882}, "bond_angles_degrees": [108.2, 109.1, 111.8], "iao_charge": -1.0, "iao_charge_in_the_clean_stack": -0.94}, {"atom": "N160", "bonds_angstrom": {"Si189": 1.713, "Ga143": 1.851, "Ga159": 1.888}, "bond_angles_degrees": [111.0, 111.0, 113.4], "iao_charge": -1.02, "iao_charge_in_the_clean_stack": -0.94}, {"atom": "N140", "bonds_angstrom": {"Ga121": 1.885, "Ga157": 1.931, "Ga150": 1.936}, "bond_angles_degrees": [116.3, 116.5, 120.1], "iao_charge": -0.6, "iao_charge_in_the_clean_stack": -0.88}], "distances_across_the_defect_angstrom": {"N156–N160": 3.2, "N127–N156": 3.27, "N127–N160": 3.39, "N156–N140": 3.46, "N160–N140": 3.49, "N127–N140": 3.6}, "largest_move_of_a_host_atom_angstrom": {"within 5 Å": 0.3, "beyond": 0.04}, "hirshfeld_spins": {"N140": 0.76, "N127": 0.75}, "hyperfine_couplings_MHz": [{"atom": "Ga121", "isotope": "Ga-69", "isotropic": -58.1, "principal_values": [-59.5, -58.6, -56.2]}, {"atom": "N127", "isotope": "N-14", "isotropic": 19.6, "principal_values": [0.0, 0.2, 58.7]}, {"atom": "N140", "isotope": "N-14", "isotropic": 17.6, "principal_values": [-2.2, -2.1, 57.2]}, {"atom": "N156", "isotope": "N-14", "isotropic": 5.0, "principal_values": [3.4, 3.6, 8.1]}], "localised_orbitals": [{"eV": 0.39, "spin": "down", "filling": 1.0, "share_on_the_near_atoms": 0.67, "largest_shares": {"N156": 0.27, "N160": 0.26, "O221": 0.06}}, {"eV": 0.42, "spin": "up", "filling": 1.0, "share_on_the_near_atoms": 0.69, "largest_shares": {"N156": 0.32, "N160": 0.25, "O221": 0.07}}, {"eV": 0.93, "spin": "up", "filling": 1.0, "share_on_the_near_atoms": 0.76, "largest_shares": {"N160": 0.38, "N156": 0.29}}, {"eV": 1.12, "spin": "down", "filling": 1.0, "share_on_the_near_atoms": 0.78, "largest_shares": {"N160": 0.36, "N156": 0.32}}, {"eV": 2.51, "spin": "down", "filling": 0.0, "share_on_the_near_atoms": 0.82, "largest_shares": {"N127": 0.5, "N140": 0.15}}, {"eV": 2.84, "spin": "down", "filling": 0.0, "share_on_the_near_atoms": 0.82, "largest_shares": {"N140": 0.54, "N127": 0.18}}], "included_correction_for_periodic_images_eV": 0.15, "near_atoms_angstrom": {"N156": [-1.57, -0.74, 0.91], "N160": [1.63, -0.66, 0.99], "N127": [-0.02, -0.75, -1.97], "N140": [-0.05, 2.24, 0.03], "Si182": [-1.37, -0.12, 2.49], "Si189": [1.45, 0.09, 2.52], "Ga111": [1.63, -0.01, -2.63], "Ga106": [-1.67, -0.01, -2.61], "Ga125": [-0.01, -2.67, -1.66], "Ga137": [-3.15, -0.03, 0.2], "Ga157": [1.6, 2.54, 0.98], "Ga143": [3.15, -0.05, 0.13], "Ga121": [-0.03, 2.58, -1.82], "Ga150": [-1.68, 2.5, 1.05], "Ga159": [1.56, -2.54, 1.15], "O252": [0.07, -0.48, 3.18], "Ga154": [-1.62, -2.62, 0.98]}}, "change of HSE06's formation energy in a cell of twice the area, eV": -0.04, "higher_forms_without_the_electronic_search": {"r²SCAN": [{"eV_higher": 0.77, "net_spin_moment_mu_B": 0}, {"eV_higher": 1.4, "net_spin_moment_mu_B": 0, "new_bonds_angstrom": {"Ga121–N127": 2.11, "N123–N140": 1.62}, "broken_bonds_angstrom": {"Ga121–N123": 2.8}}, {"eV_higher": 1.58, "net_spin_moment_mu_B": 0, "new_bonds_angstrom": {"N156–O221": 1.62}}, {"eV_higher": 1.66, "net_spin_moment_mu_B": 0, "new_bonds_angstrom": {"N156–N160": 1.55}, "broken_bonds_angstrom": {"Ga137–N156": 3.3}}]}}, {"charge": "−2", "formation_energy_eV": {"HSE06": 11.1, "HISS": 12.15, "r²SCAN": 9.79}, "in_HSE06": {"net_spin_moment_mu_B": 1, "atoms": [{"atom": "N127", "bonds_angstrom": {"Ga111": 1.839, "Ga106": 1.84, "Ga125": 1.859}, "bond_angles_degrees": [114.0, 114.3, 117.8], "iao_charge": -0.91, "iao_charge_in_the_clean_stack": -0.86}, {"atom": "N156", "bonds_angstrom": {"Si182": 1.699, "Ga137": 1.859, "Ga154": 1.868}, "bond_angles_degrees": [110.5, 112.1, 112.2], "iao_charge": -1.01, "iao_charge_in_the_clean_stack": -0.94}, {"atom": "N160", "bonds_angstrom": {"Si189": 1.701, "Ga143": 1.845, "Ga159": 1.878}, "bond_angles_degrees": [112.8, 113.4, 113.6], "iao_charge": -1.02, "iao_charge_in_the_clean_stack": -0.94}, {"atom": "N140", "bonds_angstrom": {"Ga121": 1.886, "Ga157": 1.926, "Ga150": 1.931}, "bond_angles_degrees": [116.4, 116.5, 120.5], "iao_charge": -0.6, "iao_charge_in_the_clean_stack": -0.88}], "distances_across_the_defect_angstrom": {"N156–N160": 3.25, "N127–N156": 3.31, "N127–N160": 3.4, "N156–N140": 3.5, "N160–N140": 3.52, "N127–N140": 3.55}, "largest_move_of_a_host_atom_angstrom": {"within 5 Å": 0.29, "beyond": 0.07}, "hirshfeld_spins": {"N140": 0.76}, "hyperfine_couplings_MHz": [{"atom": "N140", "isotope": "N-14", "isotropic": 36.1, "principal_values": [-3.9, -3.7, 115.8]}, {"atom": "Ga121", "isotope": "Ga-69", "isotropic": -113.4, "principal_values": [-115.1, -114.8, -110.4]}, {"atom": "Ga150", "isotope": "Ga-69", "isotropic": -96.4, "principal_values": [-99.1, -97.2, -93.0]}, {"atom": "Ga157", "isotope": "Ga-69", "isotropic": -91.8, "principal_values": [-94.7, -92.4, -88.3]}], "localised_orbitals": [{"eV": 1.49, "spin": "up", "filling": 1.0, "share_on_the_near_atoms": 0.78, "largest_shares": {"N160": 0.39, "N156": 0.26}}, {"eV": 1.53, "spin": "down", "filling": 1.0, "share_on_the_near_atoms": 0.78, "largest_shares": {"N160": 0.39, "N156": 0.27}}, {"eV": 1.61, "spin": "up", "filling": 1.0, "share_on_the_near_atoms": 0.79, "largest_shares": {"N127": 0.51, "N156": 0.14}}, {"eV": 1.66, "spin": "down", "filling": 1.0, "share_on_the_near_atoms": 0.79, "largest_shares": {"N127": 0.51, "N156": 0.14}}, {"eV": 3.24, "spin": "down", "filling": 0.0, "share_on_the_near_atoms": 0.82, "largest_shares": {"N140": 0.7}}], "included_correction_for_periodic_images_eV": 0.45, "near_atoms_angstrom": {"N156": [-1.59, -0.76, 0.98], "N127": [-0.01, -0.72, -1.93], "N160": [1.65, -0.67, 1.04], "N140": [-0.05, 2.23, 0.03], "Si182": [-1.37, -0.12, 2.53], "Si189": [1.46, 0.09, 2.55], "Ga106": [-1.59, -0.05, -2.6], "Ga111": [1.56, -0.05, -2.61], "Ga125": [0.0, -2.56, -1.68], "Ga137": [-3.12, -0.05, 0.19], "Ga143": [3.13, -0.06, 0.12], "Ga121": [-0.03, 2.55, -1.83], "Ga157": [1.6, 2.53, 0.97], "Ga150": [-1.68, 2.49, 1.05], "Ga159": [1.55, -2.54, 1.14], "Ga154": [-1.61, -2.63, 0.98], "O252": [0.07, -0.46, 3.22]}}, "change of HSE06's formation energy in a cell of twice the area, eV": 0.01, "higher_forms_without_the_electronic_search": {"r²SCAN": [{"eV_higher": 0.17, "net_spin_moment_mu_B": 1}]}}, {"charge": "−3", "formation_energy_eV": {"HSE06": 13.8, "HISS": 15.38, "r²SCAN": 11.95}, "in_HSE06": {"net_spin_moment_mu_B": 0, "atoms": [{"atom": "N127", "bonds_angstrom": {"Ga111": 1.832, "Ga106": 1.833, "Ga125": 1.851}, "bond_angles_degrees": [116.5, 116.6, 117.5], "iao_charge": -0.91, "iao_charge_in_the_clean_stack": -0.86}, {"atom": "N156", "bonds_angstrom": {"Si182": 1.698, "Ga137": 1.854, "Ga154": 1.862}, "bond_angles_degrees": [109.6, 113.6, 114.1], "iao_charge": -1.01, "iao_charge_in_the_clean_stack": -0.94}, {"atom": "N160", "bonds_angstrom": {"Si189": 1.7, "Ga143": 1.84, "Ga159": 1.871}, "bond_angles_degrees": [111.9, 115.1, 115.3], "iao_charge": -1.02, "iao_charge_in_the_clean_stack": -0.94}, {"atom": "N140", "bonds_angstrom": {"Ga121": 1.81, "Ga157": 1.839, "Ga150": 1.84}, "bond_angles_degrees": [115.8, 116.1, 119.8], "iao_charge": -0.96, "iao_charge_in_the_clean_stack": -0.88}], "distances_across_the_defect_angstrom": {"N156–N160": 3.28, "N127–N156": 3.37, "N127–N160": 3.47, "N156–N140": 3.51, "N160–N140": 3.53, "N127–N140": 3.58}, "largest_move_of_a_host_atom_angstrom": {"within 5 Å": 0.25, "beyond": 0.11}, "localised_orbitals": [{"eV": 1.3, "spin": "both", "filling": 1.0, "share_on_the_near_atoms": 0.67, "largest_shares": {"N156": 0.2, "N160": 0.2, "N127": 0.11, "N140": 0.07}}, {"eV": 2.05, "spin": "both", "filling": 1.0, "share_on_the_near_atoms": 0.79, "largest_shares": {"N160": 0.39, "N156": 0.23}}, {"eV": 2.13, "spin": "both", "filling": 1.0, "share_on_the_near_atoms": 0.79, "largest_shares": {"N127": 0.41, "N156": 0.2}}, {"eV": 2.29, "spin": "both", "filling": 1.0, "share_on_the_near_atoms": 0.78, "largest_shares": {"N140": 0.58, "N127": 0.09}}], "included_correction_for_periodic_images_eV": 1.02, "near_atoms_angstrom": {"N156": [-1.6, -0.8, 0.98], "N160": [1.67, -0.71, 1.05], "N127": [-0.01, -0.77, -1.98], "N140": [-0.05, 2.19, 0.03], "Si182": [-1.37, -0.12, 2.52], "Si189": [1.47, 0.09, 2.54], "Ga106": [-1.58, -0.05, -2.58], "Ga111": [1.55, -0.04, -2.6], "Ga157": [1.52, 2.5, 0.93], "Ga150": [-1.6, 2.45, 0.99], "Ga125": [0.0, -2.6, -1.67], "Ga121": [-0.03, 2.55, -1.75], "Ga137": [-3.1, -0.05, 0.19], "Ga143": [3.11, -0.06, 0.12], "Ga159": [1.54, -2.58, 1.13], "O252": [0.07, -0.46, 3.22], "Ga154": [-1.6, -2.66, 0.98]}}, "change of HSE06's formation energy in a cell of twice the area, eV": -0.15}], "to_add_to_HSE06's_formation_energies_eV": {"with Ga from GaN that is in equilibrium with the element N": -1.12}, "charges_tried_and_not_held": {"r²SCAN": {"+4": "a hole lay in the stack's own filled states, wholly or in part"}}, "agreement_of_the_functionals": {"formation_energies_of_one_sign": "8 of 8"}, "run_times": ["r²SCAN relaxation in our DFT code (269 atoms): 61 s on 16 vCPUs (AMD EPYC).", "search of the defect's forms with the learned potential PET-MAD, 2 runs (268 atoms): 472 to 590 s each on 16 vCPUs (AMD EPYC).", "r²SCAN single point with a search for lower states in our DFT code (269 atoms): 144 s on 16 vCPUs (AMD EPYC).", "r²SCAN rough single points on the proposed forms in our DFT code, 4 runs (268 atoms): 200 to 241 s each on 16 vCPUs (AMD EPYC 9755).", "r²SCAN relaxation in our DFT code, 55 runs (268 to 269 atoms): 11 to 41 s each on one H100.", "relaxations with a learned potential, and not DFT, 14 runs (268 atoms): 8 to 20 s each on one shared H100.", "r²SCAN single point with a search for lower states in our DFT code, 9 runs (268 atoms): 13 to 35 s each on one H100.", "HSE06 relaxation in our DFT code (269 atoms): 459 s on 16 vCPUs (AMD EPYC).", "HSE06 single point with a search for lower states in our DFT code (269 atoms): 43 s on one H200.", "HSE06 relaxation in our DFT code, 18 runs (268 to 537 atoms): 17 to 136 s each on one H100.", "HSE06 single point with a search for lower states in our DFT code, 21 runs (268 atoms): 43 to 269 s each on one H100.", "HISS single point with a search for lower states in our DFT code, 8 runs (268 atoms): 59 to 115 s each on one H100.", "HISS single point with a search for lower states in our DFT code (269 atoms): 66 s on one H200.", "TASK single point with a search for lower states in our DFT code, 8 runs (268 atoms): 13 to 30 s each on one H100.", "TASK single point with a search for lower states in our DFT code (269 atoms): 142 s on 16 vCPUs (AMD EPYC).", "HSE06 relaxation in our DFT code (538 atoms): 42 s on one H200."]}